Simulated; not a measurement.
{"formula": "Y2Ti2O7", "space_group": "Fd-3m", "property": "lattice thermal conductivity", "of": {"temperature_K": 600}, "method": {"name": "the phonons' Boltzmann equation with three-phonon, four-phonon and isotope scattering, and wave-like tunnelling between branches, on forces from r²SCAN", "program": "The DFT code, phono3py 4.13 and FourPhonon 1.3, with our own scripts for the force constants", "known_error": "In our tests near 300 K, some in PBEsol, crystals that were too anharmonic for this method or had imaginary modes came out at 0.3 to 4 times the measured value."}, "notes": ["Wavevectors q are in the reciprocal axes of the conventional cell.", "The remaining notes are on the crystal's structure and ground state.", "A real form can lie above another if it is made at high pressure or temperature. DFT can also misrank two forms, as r²SCAN puts rutile above anatase, and hcp Co above bcc.", "In a wide-gap oxide of Ti, V, Nb, Ta, Mo or W, the gap in r²SCAN is typically 0 to 15% below the measured edge of absorption, by our tests."], "caution": "Some of these results are doubtful; see the notes after them.", "structure": {"origin_choice": 2, "cell": {"a": 10.095}, "sites": [["Y", "16c", 0, 0, 0], ["Ti", "16d", 0.5, 0.5, 0.5], ["O", "8a", 0.125, 0.125, 0.125], ["O", "48f", 0.4204, 0.125, 0.125]], "relaxed_in": "r²SCAN", "starting_structure": "a measured one from the Crystallography Open Database"}, "values": {"conductivity_W_per_m_K": null}, "measured": ["The measured thermal conductivity of the lattice is 2.8 W/(m K), at room temperature, on a single crystal (Johnson et al., Journal of Solid State Chemistry, 2009).", "Defects scatter too, so a real sample's value tends to lie below a perfect crystal's."], "ground_state": {"method": "r²SCAN", "program": "dft", "energy_above_hull_meV_per_atom": 9, "magnetic_order": "none"}, "notes_on_the_results": {"notes": ["The conductivity isn't settled, since at 600 K the calculated widths of its phonons are on average 38.6% of their frequencies, counting none as over 100%, and we trust this perturbation theory only up to 8%. Without four-phonon scattering, whose calculated rates are unsure once they are so high, the mean width would be 23.1%. The fitted force constants give no imaginary phonon.", "The solution itself came to 1.65 W/(m K), as a mean over directions. That and the figures below may be far off, and count as no values. In our tests, crystals that were too anharmonic mostly came out at 0.4 to 0.9 times their measured conductivities, but CuI at 4 times. The force constants were fitted to the forces in 32 randomly displaced supercells, with Born charges found by perturbation theory with r²SCAN.", "The heat capacity is 3.30 MJ/(m³ K). In displacements as large as classical thermal motion's, the cubic forces are 19% of the harmonic ones. The strongest bonds set that figure, which says little of a loosely held atom. Over all the modes, most of which carry little heat, the phonons' widths are on average 38.6% of their frequencies, and would be 23.1% without four-phonon scattering. Four-phonon collisions make 38% of the scattering of those that carry the heat.", "Half of the heat is carried by phonons below 177 cm⁻¹, and nine tenths below 460, in a spectrum that reaches 807. Half is carried by free paths of over 0.21 nm, in modes that hold 5.5% of the heat capacity. Half is carried by phonons that are faster than 2.9 km/s, and half by those that live longer than 0.07 ps. These medians follow whichever modes still carry the heat, so more scattering can raise them.", "By frequency, in steps of 100 cm⁻¹ from zero, the shares of the heat are 26, 29, 13, 14, 11 and 3%, with 4% above 600. By branch, counted from the lowest at each wavevector, the first 6 carry 3, 3, 2, 3, 2 and 12%, and the other 60 together 75%.", "These are the 8 modes with the largest shares of the heat on this mesh of 343 wavevectors, each with its number of equivalent wavevectors, its frequency, speed and lifetime, and their joint share: branch 6 at q = (1/7, 1/7, 1/7), ×8, 65 cm⁻¹, 7.1 km/s, 0.62 ps, 9.0%; branch 6 at q = (2/7, 0, 0), ×6, 75 cm⁻¹, 6.5 km/s, 0.31 ps, 2.6%; branch 2 at q = (1/7, 1/7, 1/7), ×8, 37 cm⁻¹, 4.0 km/s, 0.43 ps, 1.9%; branch 1 at q = (1/7, 1/7, 1/7), ×8, 37 cm⁻¹, 4.0 km/s, 0.43 ps, 1.9%; branch 11 at q = (3/7, 1/7, 1/7), ×24, 119 cm⁻¹, 6.8 km/s, 0.07 ps, 1.7%; branch 4 at q = (2/7, 2/7, 0), ×12, 56 cm⁻¹, 2.9 km/s, 0.52 ps, 1.4%; branch 12 at q = (3/7, 1/7, 1/7), ×24, 131 cm⁻¹, 5.3 km/s, 0.08 ps, 1.4%; branch 5 at q = (3/7, 1/7, 1/7), ×24, 63 cm⁻¹, 2.7 km/s, 0.29 ps, 1.3%. The modes nearest Γ also stand for the longer waves that the mesh misses, so their shares, and those of the lowest frequencies, depend on the mesh. The four-phonon rates are sampled at random, so the lifetime and share of a mode that is scattered mostly that way can be far off.", "It would be 13% higher without four-phonon scattering, the same with one isotope of each element, and the same by relaxation times. Tunnelling between modes gives 85% of it, or 1.4 W/(m K), which is left out of the shares of the heat above. Tunnelling isn't calculated again for any figure in grains, with one isotope or without four-phonon scattering. In grains of 100 nm, whose walls scatter every phonon, it is 1.65 W/(m K), or 100% as much.", "At 600 K its phonons are strongly damped. Heat then also shifts their frequencies, which is left out, and can change the value by a third or more.", "A separate calculation of its harmonic spectrum, by frozen waves, found no imaginary mode at its own wavevectors.", "The remaining notes are on the crystal's structure and ground state.", "The crystal lies 9 meV per atom above another structure of this formula, one built by analogy with a form of Nd₂Ti₂O₇, in space group P2_1."]}, "run_times": {"this_property": ["Drawing of randomly displaced supercells: 1 s on 4 vCPUs (AMD EPYC).", "r²SCAN single point, 33 runs: from 25 s (66 atoms, 4 k-points) to 6.6 min (110 atoms, 4 k-points) on 4 vCPUs, summing to 46 min.", "r²SCAN single point (110 atoms, 2×2×2 k-mesh): 5 s on one H100 GPU.", "r²SCAN single point, 2 runs: 14 s (88 atoms, 4 k-points) and 43 s (110 atoms, 2×2×2 k-mesh) on 16 vCPUs.", "r²SCAN DFPT permittivity and Born charges with their ground state (22 atoms, 4×4×4 k-mesh, 6×6×6 k-mesh for the field's response in a reduced basis): 2.3 min on 16 vCPUs (Intel Xeon).", "phono3py and FourPhonon, phonon Boltzmann transport with three-phonon scattering and randomly sampled four-phonon processes, after a fit of force constants to given forces (22 atoms, 343 three-phonon q-points): 69 s on 16 vCPUs (AMD EPYC).", "Together these used 4.3 vCPU-hours and 5 s of an H100."]}}